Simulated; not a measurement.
{"formula": "Ca2LaMoO6", "space_group": "P2_1/c", "property": "band gap", "method": {"name": "HSE06, without phonons or spin–orbit coupling", "program": "dft", "known_error": "In our one test on a magnet of a 4d or 5d metal HSE06's gap was about 2 eV wider than the measured one, and in 44 magnetic insulators of 3d metals it missed by 0.7 eV on average."}, "notes": ["Those differ slightly, which adds to the error of any difference between the runs, and can by itself fail a check.", "The least direct gap is taken within one spin.", "HSE06's band edges were sought on its k-mesh, at points where the ground state's bands lie at or near their edges, and where its own levels pointed to a narrower gap. So a place that symmetry doesn't fix is usually taken from those bands, and is only rough.", "An atomic sphere holds only a third to three quarters of a 4d or 5d ion's spin.", "Coordinates of k are in the reciprocal axes of the conventional cell.", "The remaining notes are on the crystal's structure and ground state.", "The gap in r²SCAN+U may be too narrow, but a U on Mo or W can also open a gap in a crystal that is really a metal.", "r²SCAN+U can choose the wrong magnetic order, or give one to a crystal that really has none.", "A U can give moments to a compound with one d electron that really has none, as it does the metal SrVO₃, and VO₂, whose ions really pair."], "caution": "Some of these results are doubtful; see the notes after them.", "structure": {"cell": {"a": 5.608, "b": 5.981, "c": 9.964, "beta": 124.37}, "sites": [["Ca", "4e", 0.2283, 0.0523, 0.7379], ["La", "2a", 0, 0, 0], ["Mo", "2d", 0.5, 0, 0.5], ["O", "4e", 0.1694, 0.1598, 0.4566], ["O", "4e", 0.2492, 0.7197, 0.4149], ["O", "4e", 0.3999, 0.0769, 0.2755]], "relaxed_in": "r²SCAN+U (U = 2.7 eV on Mo)", "starting_structure": "a guess, made by putting other elements into a known structure and scaling its cell"}, "values": {"band_gap_eV": 1.33, "gap_type": "indirect", "valence_top_at": "zone-boundary point k = (0.5, 0, −1)", "conduction_bottom_at": "Γ", "least_direct_gap_eV": 1.64, "least_direct_gap_at": "near k = (0, 0, 0.33)", "sizes_of_the_largest_moments_within_atomic_spheres_μB": {"Mo": 0.52}}, "ground_state": {"method": "r²SCAN+U", "program": "dft", "energy_above_hull_meV_per_atom": 85, "band_gap_eV": 0.97, "magnetic_order": "ferromagnetic", "kind_of_order_is_decided_in_this_method": false}, "notes_on_the_results": {"notes": ["Both edges belong to the majority spin.", "HSE06 can hold up moments and open a false gap in a compound of a 4d or 5d metal that is really a metal, as many ruthenates and molybdates are.", "The remaining notes are on the crystal's structure and ground state.", "The crystal's relaxation moved far from the starting structure.", "The magnetic order is undecided, since the lowest states are too close to rank with confidence.", "The gap depends on the order: in r²SCAN+U and on the same k-points, another state, with opposed spins and no net moment, has a gap that is 0.37 eV wider."]}, "run_times": {"this_property": ["HSE06 single point with band energies (20 atoms, 36 k-points, bands at 8 k-points, spin-polarised): 78 s on 16 vCPUs (AMD EPYC).", "PBEsol+U single point, 2 runs (20 atoms, 12 k-points, spin-polarised): 12 to 14 s each on 4 vCPUs (AMD EPYC).", "PBEsol+U search for the lowest filling of the orbitals (20 atoms, 12 k-points, spin-polarised, light settings): 2.6 min on 4 vCPUs (AMD EPYC).", "HSE06 single point with band energies (20 atoms, 36 k-points, bands at 8 k-points, spin-polarised): 9.2 min on 16 vCPUs (AMD EPYC).", "Together these used 3.0 vCPU-hours."]}}